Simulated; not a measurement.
{"formula": "BaMnCoAs2", "space_group": "I-4m2", "property": "band gap", "method": {"name": "HSE06, without phonons or spin–orbit coupling", "program": "dft", "known_error": "In our tests on 44 magnetic insulators of 3d metals, HSE06 missed the measured gap, mostly an edge of absorption, by 0.7 eV on average, and was usually too wide."}, "notes": ["Whether the gap is direct is judged in the zone of the magnetic cell, which is 4 times as large as the crystal's primitive cell and folds its bands.", "HSE06 can open a false gap in a magnetic chalcogenide, pnictide or intermetallic compound of V, Cr, Fe, Co or Ni that is really a metal, or make a real gap far too wide: in one of our tests three times the measured one.", "The remaining notes are on the crystal's structure and ground state.", "r²SCAN puts the magnetic metals Cr, Fe and Co too low in energy beside many of their compounds, so one that has been made can seem unstable, most of all where that element is among its competing phases.", "r²SCAN can give a metal moments that are too large, or that the real one lacks, and can choose the wrong order."], "caution": "The crystal's structure or ground state is in some doubt; see the notes after the results.", "structure": {"cell": {"a": 4.069, "c": 13.275}, "sites": [["Ba", "2a", 0, 0, 0], ["Mn", "2c", 0, 0.5, 0.25], ["Co", "2d", 0, 0.5, 0.75], ["As", "4e", 0, 0, 0.3559]], "relaxed_in": "r²SCAN", "starting_structure": "a calculated one from the Open Quantum Materials Database"}, "values": {"band_gap_eV": 0.26, "gap_type": "indirect", "least_direct_gap_eV": 0.72}, "ground_state": {"method": "r²SCAN", "program": "dft", "energy_above_hull_meV_per_atom": 41, "band_gap_eV": 0.0, "magnetic_order": "antiferromagnetic"}, "notes_on_the_results": {"notes": ["The remaining notes are on the crystal's structure and ground state.", "In its magnetic order, a distortion strains the crystal by up to 1.0% and shifts atoms by up to 0.08 Å, which is averaged out in the structure that is given."]}, "run_times": {"this_property": ["HSE06 single point with band energies, 4 runs (20 atoms, 40 k-points, spin-polarised): from 1.9 min (bands at 5 k-points) to 2.3 min (bands at 10 k-points) on 32 vCPUs (AMD EPYC), summing to 8.7 min.", "HSE06 single point (20 atoms, 40 k-points, spin-polarised): 55 s on 32 vCPUs (AMD EPYC).", "Together these used 5.1 vCPU-hours."]}}